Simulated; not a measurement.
{"formula": "Ba2Cu(BO3)2", "space_group": "C2/m", "property": "phonon spectrum", "method": {"name": "harmonic phonons by finite displacements in r²SCAN", "program": "The DFT code for the forces and phonopy 4.13 for the interpolation, with our own scripts for the force constants and sums", "known_error": "In our tests of r²SCAN on magnetic insulators, mostly with a U, the highest optical frequency at Γ, without any longitudinal shift, was typically 1% from the measured one and at worst 35% (17 crystals), and the entropy, which lacks the spins' part, up to 22% too low (4)."}, "notes": ["The force constants are from frozen waves at 8 distinct wavevectors, on a superlattice that is at least 10 Å across.", "Its magnetic state has less symmetry than its space group, as has any distortion that comes with it, which can split modes, and where it makes two kinds of one named point, the softer is listed.", "The LO–TO splitting is from Born charges and ε∞ found by perturbation theory with PBEsol+U, on the crystal as relaxed in PBEsol+U, with a U of 7 eV on Cu, so the longitudinal modes and the highest frequency are less sure than the rest.", "The optical frequencies at Γ are without the shift of the longitudinal modes.", "The sums over the modes are given whether or not the crystal survives to each temperature, and leave out anharmonicity, thermal expansion and the spins' part.", "An instability between the calculated wavevectors could be missed, as could a weak one to a uniform strain.", "The Debye temperature is that of a Debye spectrum with the same mean frequency, and can lie far from the usual one, which rests on the sound waves.", "Wavevectors q are in the reciprocal axes of the conventional cell.", "The remaining notes are on the crystal's structure and ground state.", "r²SCAN can choose the wrong magnetic order, or give one to a crystal that really has none."], "caution": "Some of these results are doubtful; see the notes after them.", "values": {"has_imaginary_modes": false, "highest_frequency_cm-1": 1371, "optical_frequencies_at_gamma_cm-1": [84, 98, 113, 120, 123, 130, 147, 153, 184, 205, 215, 225, 253, 277, 295, 350, 360, 417, 568, 583, 586, 591, 723, 772, 919, 922, 1136, 1148, 1286, 1304], "highest_longitudinal_frequency_at_gamma_cm-1": 1371, "frequencies_at_zone_boundary_cm-1": {"q = (1, 0, 0)": [43, 66, 88, 89, 96, 108, 132, 132, 138, 143, 173, 197, 205, 221, 251, 259, 280, 294, 354, 359, 419, 568, 586, 600, 600, 724, 774, 916, 921, 1134, 1147, 1314, 1359], "q = (0, 0, 1/2)": [52, 62, 71, 74, 88, 102, 125, 130, 139, 142, 151, 187, 204, 211, 239, 258, 275, 300, 363, 378, 415, 572, 579, 587, 592, 757, 763, 920, 921, 1140, 1144, 1280, 1330], "q = (1/2, 1/2, 1/2)": [54, 70, 83, 99, 110, 131, 137, 148, 148, 163, 191, 212, 229, 234, 237, 241, 288, 304, 335, 420, 433, 561, 581, 592, 600, 743, 757, 898, 905, 1167, 1205, 1287, 1292], "q = (1, 0, 1/2)": [68, 69, 76, 77, 90, 107, 115, 134, 136, 157, 180, 200, 203, 215, 248, 261, 278, 301, 351, 377, 415, 572, 581, 599, 600, 747, 758, 918, 920, 1139, 1141, 1318, 1345], "q = (1/2, 1/2, 0)": [71, 73, 76, 104, 108, 116, 125, 144, 147, 162, 200, 210, 217, 228, 240, 256, 270, 323, 337, 419, 434, 563, 578, 593, 598, 718, 774, 894, 910, 1152, 1222, 1280, 1311]}, "dispersion_cm-1": {"(ζ, 0, 0)": {"ζ = 0": [0, 0, 0, 84, 98, 113, 120, 123, 135, 153, 163, 184, 215, 225, 230, 277, 295, 299, 350, 362, 417, 568, 583, 586, 594, 725, 772, 919, 922, 1136, 1148, 1304, 1362], "ζ = 1/2*": [32, 39, 77, 93, 95, 109, 114, 127, 131, 159, 165, 192, 209, 223, 235, 278, 284, 295, 352, 361, 418, 568, 585, 592, 598, 725, 773, 918, 921, 1135, 1148, 1309, 1361], "ζ = 1": [43, 66, 88, 89, 96, 108, 132, 132, 138, 143, 173, 197, 205, 221, 251, 259, 280, 294, 354, 359, 419, 568, 586, 600, 600, 724, 774, 916, 921, 1134, 1147, 1314, 1359]}, "(0, ζ, 0)": {"ζ = 0": [0, 0, 0, 84, 98, 120, 123, 124, 130, 147, 153, 191, 205, 215, 225, 253, 295, 312, 350, 360, 447, 568, 585, 586, 591, 723, 772, 919, 922, 1136, 1241, 1286, 1304], "ζ = 1/2*": [53, 77, 83, 99, 108, 126, 127, 143, 146, 160, 199, 210, 220, 228, 234, 263, 273, 319, 337, 420, 434, 563, 579, 594, 596, 718, 774, 894, 910, 1152, 1229, 1282, 1303], "ζ = 1": [43, 66, 88, 89, 96, 108, 132, 132, 138, 143, 173, 197, 205, 221, 251, 259, 280, 294, 354, 359, 419, 568, 586, 600, 600, 724, 774, 916, 921, 1134, 1147, 1314, 1359]}, "(0, 0, ζ)": {"ζ = 0": [0, 0, 0, 84, 98, 113, 120, 123, 134, 153, 173, 184, 205, 215, 225, 277, 291, 295, 350, 390, 417, 568, 583, 586, 591, 747, 772, 919, 922, 1136, 1148, 1287, 1304], "ζ = 1/4*": [31, 38, 72, 77, 96, 106, 115, 121, 138, 150, 163, 186, 204, 213, 230, 276, 276, 298, 356, 385, 416, 570, 581, 586, 591, 751, 769, 919, 921, 1138, 1147, 1281, 1319], "ζ = 1/2": [52, 62, 71, 74, 88, 102, 125, 130, 139, 142, 151, 187, 204, 211, 239, 258, 275, 300, 363, 378, 415, 572, 579, 587, 592, 757, 763, 920, 921, 1140, 1144, 1280, 1330]}}, "density_of_states": {"bin_width_cm-1": 100, "percent_of_modes": [12, 23, 17, 7, 4, 12, 0, 6, 1, 5, 0, 5, 4, 3]}, "mean_frequency_cm-1": 447, "mean_frequency_by_element_cm-1": {"Ba": 104, "Cu": 216, "B": 878, "O": 456}, "debye_temperature_of_the_mean_frequency_K": 857, "widest_gap_cm-1": 212, "branch_groups": [{"branches": 18, "range_cm-1": [0, 323], "kinetic_energy_percent": {"O": 48, "Ba": 33, "Cu": 13}}, {"branches": 3, "range_cm-1": [335, 447], "kinetic_energy_percent": {"O": 73, "Cu": 19}}, {"branches": 4, "range_cm-1": [561, 601], "kinetic_energy_percent": {"O": 89, "B": 10}}, {"branches": 2, "range_cm-1": [718, 774], "kinetic_energy_percent": {"B": 74, "O": 25}}, {"branches": 2, "range_cm-1": [894, 922], "kinetic_energy_percent": {"O": 99}}, {"branches": 2, "range_cm-1": [1134, 1241], "kinetic_energy_percent": {"B": 74, "O": 26}}, {"branches": 2, "range_cm-1": [1279, 1371], "kinetic_energy_percent": {"B": 73, "O": 27}}], "zero_point_energy_meV_per_atom": 83.1, "vibrational_free_energy_meV_per_atom": {"50 K": 83, "100 K": 81, "200 K": 69, "298 K": 51, "600 K": -38, "1000 K": -208}, "vibrational_entropy_J_per_K_mol_atoms": {"50 K": 2.1, "100 K": 6.6, "200 K": 14.7, "298 K": 21.0, "600 K": 34.8, "1000 K": 46.4}, "isochoric_heat_capacity_J_per_K_mol_atoms": {"50 K": 4.1, "100 K": 9.0, "200 K": 14.3, "298 K": 17.3, "600 K": 21.8, "1000 K": 23.6}, "isochoric_specific_heat_at_298_K_J_per_g_K": 0.418, "mean_on_site_force_constant_N_per_m": {"Ba": 106, "Cu": 230, "B": 592, "O": 288}, "rms_displacement_along_one_axis_at_298_K_Å": null, "rms_displacement_along_one_axis_at_0_K_Å": null, "rms_displacement_by_axis_at_298_K_Å": null}, "structure": {"cell": {"a": 10.695, "b": 5.044, "c": 6.171, "beta": 115.59}, "sites": [["Ba", "4i", 0.1945, 0, 0.6961], ["Cu", "2a", 0, 0, 0], ["B", "4i", 0.4816, 0, 0.2233], ["O", "4i", 0.3447, 0, 0.1709], ["O", "8j", 0.0561, 0.2644, 0.255]], "relaxed_in": "r²SCAN", "starting_structure": "a calculated one from the Alexandria database"}, "ground_state": {"method": "r²SCAN", "program": "dft", "energy_above_hull_meV_per_atom": 6, "magnetic_order": "antiferromagnetic"}, "notes_on_the_results": {"notes": ["No mode is imaginary at the wavevectors that were calculated. Between them the interpolation dips to 20i cm⁻¹ in a few modes, which is probably its own error. Calculated directly at q = (0, 1/4, 0), where it gave 15i, the lowest mode is 30 cm⁻¹.", "The zone's boundary is listed only where a wave doubles the cell. The softest mode there has 75% of its kinetic energy on Ba and 25% on O, and moves the atoms mostly along b.", "The displacements are unsettled and may be far off, and the sums at 50 to 200 K are less sure than the rest, since they rest on the longest waves, which the interpolation makes too soft.", "The forces are those of its calculated antiferromagnetic order at 0 K.", "The dispersion's lines are in the reciprocal axes of the conventional cell, and run from Γ up to the wave that doubles the primitive cell. A point with * is interpolated, which is least sure for the lowest branches, and can make a real mode imaginary. At ζ = 0 the longitudinal modes have their shift for that direction. The moments make some equivalent directions unlike. Each line is only one of those, and its indices don't say which. Here the interpolation may well make the lowest modes too soft.", "The remaining notes are on the crystal's structure and ground state.", "The crystal lies 6 meV per atom above another structure of this formula, one from the Materials Project in space group Pnma.", "Without a U, the gap in r²SCAN of a compound with moments on an open d shell can be several times too narrow."]}, "run_times": {"this_property": ["r²SCAN single point, 181 runs (spin-polarised): from 15 s (22 atoms, 96 k-points) to 4.0 min (176 atoms, 12 k-points) on 16 vCPUs, summing to 2.2 h.", "PBEsol+U single point, 4 runs (22 atoms, spin-polarised): from 9 s (18 k-points, light settings) to 16 s (36 k-points) on 4 vCPUs (AMD EPYC), summing to 50 s.", "PBEsol+U single point (22 atoms, 144 k-points, spin-polarised): 20 s on 16 vCPUs (AMD EPYC).", "PBEsol+U search for the lowest filling of the orbitals, 2 runs (22 atoms, spin-polarised, light settings): 12 s (12 k-points) and 15 s (8 k-points) on 4 vCPUs (AMD EPYC).", "PBEsol+U relaxation (22 atoms, 36 k-points, spin-polarised, 7 steps): 16 s on 16 vCPUs (AMD EPYC).", "PBEsol+U single point with band energies, 3 runs (22 atoms, 144 k-points, spin-polarised): from 12 s (bands at 38 k-points) to 37 s (bands at 146 k-points) on 16 vCPUs (AMD EPYC), summing to 66 s.", "PBEsol+U DFPT permittivity and Born charges with their ground state (22 atoms, 60 k-points, further k-points of its own for the field's response, spin-polarised): 62 s on 16 vCPUs (AMD EPYC).", "phonopy, phonon spectrum and thermal properties from given force constants (11 atoms): 22 s on 4 vCPUs (Intel Xeon).", "phonopy, phonon density of states from given force constants (11 atoms): 4 s on 4 vCPUs (AMD EPYC).", "phonopy, phonon dispersion from given force constants (11 atoms): 2 s on 4 vCPUs (AMD EPYC).", "Together these used 36 vCPU-hours."]}}